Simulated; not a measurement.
{"formula": "RbMnGeBr5", "space_group": "C2/c", "property": "magnetic ground state among collinear orders", "method": {"name": "r²SCAN+U+rVV10 (U = 1.7 eV on Mn)", "program": "dft", "known_error": "On oxides and halides with a U in our tests, it told rightly whether a magnet has a net moment or is an antiferromagnet in 158 of 184, missed measured ordered moments by 0.3 μB on average, and gave an order to 10 of 11 that really have none. Its competing phases and elements may have used any of our builds. Put on one zero, their energies agreed within 0.13 meV per atom in nine of ten, but about one magnetic run in fifty ended in another state."}, "notes": ["The moments are spins alone, and a site's is that within a sphere whose radius is about 0.4 of its atom's shortest bond.", "In our tests on five chlorides and bromides, the gap in r²SCAN with a U was up to 1.5 eV too narrow."], "caution": "Some of these results are doubtful; see the notes after them.", "values": {"magnetic_order": "antiferromagnetic", "kind_of_order_is_decided_in_this_method": true, "net_moment_μB_per_formula_unit": 0.0, "site_moments_μB": {"Mn": [4.42, -4.42]}, "list_of_orders": [{"order": "spins opposed in half of the Mn–Mn pairs at 5.63 Å and none at 6.84 Å", "energy_meV_per_magnetic_atom": -2.3}, {"order": "spins opposed in none of the Mn–Mn pairs at 5.63 Å and all at 6.84 Å", "energy_meV_per_magnetic_atom": -2.3}, {"order": "the ground state's order (spins opposed in all of the Mn–Mn pairs at 5.63 Å and all at 6.84 Å)", "energy_meV_per_magnetic_atom": -2.3}, {"order": "spins opposed in half of the Mn–Mn pairs at 5.63 Å and half at 6.84 Å", "energy_meV_per_magnetic_atom": -1.6}, {"order": "parallel spins", "energy_meV_per_magnetic_atom": 0}]}, "structure": {"cell": {"a": 9.261, "b": 12.416, "c": 10.088, "beta": 112.34}, "sites": [["Rb", "4e", 0, 0.3482, 0.25], ["Mn", "4e", 0, 0.686, 0.25], ["Ge", "4a", 0, 0, 0], ["Br", "4e", 0, 0.0771, 0.25], ["Br", "8f", 0.1179, 0.2068, 0.6061], ["Br", "8f", 0.188, 0.4295, 0.9477]], "relaxed_in": "r²SCAN+U+rVV10 (U = 1.7 eV on Mn)", "starting_structure": "a calculated one from the Alexandria database"}, "ground_state": {"method": "r²SCAN+U+rVV10", "program": "dft", "energy_above_hull_meV_per_atom": 74}, "notes_on_the_results": {"notes": ["By their coarse meshes of k-points, the list's energies can be several meV off.", "Spins are opposed in all of the Mn–Mn pairs at 5.63 Å and in all at 6.84 Å. The spins form alternating (001) layers, 4.7 Å apart.", "This is the lowest state found from nine collinear starts. The list's distances and energies, per Mn, are from rougher runs with fewer k-points, on the structure relaxed from parallel spins. With the full k-points, and relaxed only where that promised a gain, this state lies 2.2 meV per Mn below parallel spins. Relaxing this order promised next to no gain, so its structure is the one to which the parallel start relaxed. The order that is lowest in the list has no final run to set against this one, so the pattern of the opposed spins is in doubt. The list leaves out further states, from −1.5 up."]}}